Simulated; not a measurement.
{"formula": "MgPdO3", "space_group": "R3c", "property": "surface energy and band edges", "of": {"face": "(1 0 -1 4)", "terminations": ["O, with Mg at 0.34 Å beneath it as cut", "O, with O at 0.84 Å and Pd at 1.07 Å beneath it as cut"]}, "method": {"name": "r²SCAN on a slab, with HSE06 for the band edges that are marked so", "program": "dft", "known_error": "In our tests on ten faces, ionisation energies were on average 0.4 eV off in HSE06 and 0.8 in r²SCAN, and up to 1.1 and 1.7 too low (MgO), and seven faces' affinities 0.3 and 0.4 eV off on average, and up to 0.9 and 1.2; the surface energy is untested."}, "notes": ["The band edges given are the crystal's own.", "The surface stress is rough: in our test on one face of a metal, it went from 0.8 to 1.9 N/m with the mesh and the thickness.", "The slab's two sides differ, so its energy and stress are their means, and any pair of numbers is in the order of the terminations.", "The slab is bare and stoichiometric. A learned potential (PET-OMat) chose its cut and starting positions, from which r²SCAN relaxed it, with its middle held. A reconstruction may have been missed."], "caution": "Some of these results are doubtful; see the notes after them.", "values": {"mean_surface_energy_J_per_m2": 1.96, "ionisation_energy_eV": [5.95, 8.17], "electron_affinity_eV": [4.94, 7.15], "ionisation_energy_hse06_eV": [6.62, 9.46], "electron_affinity_hse06_eV": [4.48, 7.32], "work_function_eV": [5.28, 7.5], "mean_tensile_surface_stress_averaged_over_directions_N_per_m": 0.9, "outer_atoms_move_out_from_slab_middle_A": [{"O": 0.1}, {"O": -0.17}]}, "structure": {"cell": {"a": 5.121, "c": 13.665}, "sites": [["Mg", "6a", 0, 0, 0], ["Pd", "6a", 0, 0, 0.2026], ["O", "18b", 0.0372, 0.3626, 0.2724]], "relaxed_in": "r²SCAN", "starting_structure": "a calculated one from the Open Quantum Materials Database", "slab": {"atoms": 60, "thickness_A": 16.2, "surface_cell": {"a": 5.12, "b": 7.46, "gamma": 90.0}}}, "ground_state": {"method": "r²SCAN", "program": "dft", "energy_above_hull_meV_per_atom": 33, "magnetic_order": "none"}, "notes_on_the_results": {"notes": ["The slab has no gap, because its faces have states of their own or charge passes between them. Moments or a larger reconstruction could open a gap and lower the energy.", "HSE06 was run on a mesh that is coarse for a slab with no gap, so its band edges are less sure.", "The cut breaks 10.5 Mg–O (2.11 Å) and 10.5 Pd–O (2.01 to 2.03 Å) bonds per nm², for the two new faces together.", "Another cut of this face gives 1.93 J/m², as the mean of its two sides.", "The remaining notes are on the crystal's structure and ground state.", "In our tests on compounds of Rh, Ir, Pd, Pt or Au with oxygen or a halogen, so narrow a gap in r²SCAN was typically 45 to 65% narrower than HSE06's, which may itself be too wide."]}, "run_times": {"this_property": ["The learned potential PET-OMat, first guess at the structure, which DFT may not use (10 atoms): 11 s on 4 vCPUs (Intel Xeon).", "The learned potential PET-OMat, screening and relaxations of candidate slabs, 5 runs (at most 128 atoms): from 64 s (1 face) to 8.1 min (13 faces) on 16 vCPUs (AMD EPYC), summing to 15 min.", "r²SCAN single point, 28 runs: from 12 s (30 atoms, 16 k-points, cell with vacuum) to 5.9 min (100 atoms, 60 k-points, cell with vacuum) on 16 vCPUs (AMD EPYC), summing to 35 min.", "r²SCAN single point, 7 runs: from 7 s (10 atoms, 108 k-points) to 47 s (40 atoms, 12 k-points, cell with vacuum) on 4 vCPUs (AMD EPYC), summing to 2.4 min.", "r²SCAN relaxation in a fixed cell, 11 runs (cell with vacuum): from 21 s (30 atoms, 12 k-points, 6 steps) to 2.3 min (60 atoms, 40 k-points, 6 steps) on 16 vCPUs (AMD EPYC), summing to 12 min.", "HSE06 single point with band energies (10 atoms, 196 k-points, bands at 1 k-point): 26 s on 16 vCPUs (AMD EPYC).", "r²SCAN single point with band energies, 2 runs (10 atoms, bands at 1 k-point): 6 s (4×4×4 k-mesh) and 7 s (196 k-points) on 4 vCPUs (AMD EPYC).", "r²SCAN single point with band energies, 2 runs (cell with vacuum): 72 s (60 atoms, 24 k-points, bands at 29 k-points) and 3.0 min (50 atoms, 110 k-points, bands at 38 k-points) on 16 vCPUs (AMD EPYC).", "HSE06 single point, 4 runs (cell with vacuum): from 69 s (30 atoms, 16 k-points) to 2.6 min (40 atoms, 12 k-points) on 16 vCPUs (AMD EPYC), summing to 7.0 min.", "Together these used 20 vCPU-hours.", "These runs were for 7 cuts of its faces together."]}}